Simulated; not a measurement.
{"formula": "MgZnSe2", "space_group": "P-4m2", "property": "a dopant's or impurity's charge states, levels and formation energy", "of": {"defect": "Cl on Se's site"}, "series": ["Guests on Se's site in MgZnSe2 (P-4m2)", "Cl on Se's site in different crystals"], "results": {"r²SCAN+rVV10": {"method": {"name": "r²SCAN+rVV10 supercell at one k-point, searched from several starting structures in PBEsol, corrected for its size, and set against HSE06's band edges, with the energies of the states that are stable or nearly so from a larger supercell of 96 atoms", "program": "VASP 6.6.1 for the supercells and the alignment of the band edges, and our DFT code for the host's permittivities, gap in HSE06 and competing phases, with our own scripts for the search, the relaxations and the size correction", "known_error": "As it's run here, 16 levels of single donors were 0.12 eV from measured ones on average, or 39% of their mean depth. It gave no value for 4 more, which may be the harder ones. The tests of the method as it's run here weren't blind: the calculation, and our rules for which values count, were refined after results on those cases had been seen, though nothing was fitted to them. With earlier builds and no larger supercell, a blind test missed our pass mark on 20 donors, whose depths were 0.15 eV from measured ones on average (75% of the mean depth). Formation energies were checked only for 8 interstitial 3d metals in Si, and were 0.43 eV (16%) from measured ones on average, and mostly too low.", "formation_energies": "They are VASP's, all lowered by 0.04 eV, which is our DFT code's difference from it on single points at a charge of +1, each with its own elements. That is because VASP's PAW files here are lighter."}, "values": {"host_band_gap_in_HSE06_eV": 2.94, "stable_charges": [1, 0], "transition_levels": [{"charges": "+1/0", "rests_on": "a hydrogen-like model with r²SCAN's band mass", "above_valence_band_eV": 2.9, "below_conduction_band_eV": 0.04, "kind": "shallow donor"}], "formation_energy_with_fermi_level_at_valence_band_top_eV": {"+1": -1.02, "0": 1.89, "-1": 5.04}, "formation_energy_with_fermi_level_in_mid_gap_eV": 0.45, "growth_for_these_energies": {"favours_the_defect": "most", "chemical_potentials_from_elements_at_0_K_eV": {"Cl": -2.7, "Se": -1.66}, "in_equilibrium_with": ["the phases into which the crystal would decompose, in its place", "elemental Zn", "solid ZnSe from the Materials Project", "solid MgSe from the Materials Project", "solid MgCl₂ from the Materials Project"]}}, "bader_charges": {"method": "Bader's partition of r²SCAN+rVV10's density in our DFT code, on VASP's structures and spins, in units of e. They are usually much smaller than formal charges.", "by_the_cell's_charge": {"+1": {"guest": -0.86, "atom_that_it_replaces": -1.25, "nearest_neighbours": [{"element": "Mg", "count": 2, "mean_charge": 1.66, "in_the_perfect_crystal": 1.65}, {"element": "Zn", "count": 2, "mean_charge": 0.86, "in_the_perfect_crystal": 0.85}]}}}, "second_code": {"method": "Our DFT code repeated the stable states in r²SCAN+rVV10 as single points on VASP's structures and spins, with its own PAW files and its own energies of the elements. It then searched each for a lower electronic state, with the spin free and the atoms held. The structures, the band edges, any change in a larger supercell and any hydrogen-like estimate are taken from the first calculation, so those aren't checked.", "formation_energy_from_the_elements_in_mid_gap": {"VASP_eV": -0.55, "dft_eV": -0.59, "difference_as_percent": -7.7}, "search_by_charge": {"+1": "It found no state more than 0.05 eV lower."}}}, "HSE06": {"method": {"name": "HSE06 supercell at one k-point, with the atoms relaxed from where r²SCAN+rVV10 left them after a search in PBEsol, and corrected for its size, with r²SCAN+rVV10's changes of energy in a larger supercell of 96 atoms", "program": "Our DFT code, after the semilocal runs in VASP 6.6.1, with our own scripts for the search, the relaxations and the size correction", "known_error": "As it's run here, 19 levels of single donors were 0.10 eV from measured ones on average, or 32% of their mean depth. It gave no value for 1 more, which may be the harder ones. The tests of the method as it's run here weren't blind: the calculation, and our rules for which values count, were refined after results on those cases had been seen, though nothing was fitted to them. With an earlier build of VASP, no larger supercell and the atoms held, a blind test missed our pass mark on 20 donors, whose depths were 0.13 eV from measured ones on average (59% of the mean depth)."}, "values": {"host_band_gap_eV": 2.94, "stable_charges": [1, 0], "transition_levels": [{"charges": "+1/0", "rests_on": "a hydrogen-like model with r²SCAN's band mass", "above_valence_band_eV": 2.9, "below_conduction_band_eV": 0.04, "kind": "shallow donor"}]}}, "DD-RSH-CAM": {"method": {"name": "DD-RSH-CAM supercell at one k-point, with the atoms relaxed from where r²SCAN+rVV10 left them after a search in PBEsol, and corrected for its size, with r²SCAN+rVV10's changes of energy in a larger supercell of 96 atoms", "program": "Our DFT code, after the semilocal runs in VASP 6.6.1, with our own scripts for the search, the relaxations and the size correction", "known_error": "As it's run here, 20 levels of single donors were 0.15 eV from measured ones on average, or 50% of their mean depth, and mostly too deep. The tests of the method as it's run here weren't blind: the calculation, and our rules for which values count, were refined after results on those cases had been seen, though nothing was fitted to them. With an earlier build of VASP, no larger supercell and the atoms held, a blind test missed our pass mark on 17 donors, whose depths were 0.19 eV from measured ones on average (79% of the mean depth)."}, "values": {"host_band_gap_eV": 3.75, "stable_charges": [1, -1], "further_charges_may_be_stable": true, "transition_levels": [{"charges": "+1/-1", "above_valence_band_eV": 3.66, "below_conduction_band_eV": 0.09}]}}}, "agreement": "The functionals r²SCAN+rVV10, HSE06 and DD-RSH-CAM agree that this defect can turn positive (a donor level), but not on whether it can also turn negative (an acceptor level): in r²SCAN+rVV10 and HSE06 it is stable at a charge of +1 and 0; in DD-RSH-CAM at +1 and −1. A level counts here however deep it is, and needn't dope the crystal. Further charges may be stable in DD-RSH-CAM. The one level that can be compared is (+1/0): r²SCAN+rVV10 and HSE06 make it shallow by the same hydrogen-like model, and differ by under 1% of the gap. These results aren't independent: the hybrids start from r²SCAN+rVV10's structures and spins, or from each other's, and try no other charge, and r²SCAN+rVV10 takes HSE06's band edges.", "formation_energy_from_the_elements_in_mid_gap": {"about": "The guest comes from its element at 0 K, and any atom that it replaces returns to its own, so no compound limits their chemical potentials. The Fermi level is in the middle of HSE06's gap, and each method has its own lowest charge there. The elements have r²SCAN's structures and magnetic orders in each method, but for weak moments and moves worth under 0.05 eV, and any change that r²SCAN found in a larger supercell is added in each. Unless it's noted otherwise, the r²SCAN and rev-vdW-DF2 values are VASP's, shifted by our DFT code's difference from it on single points in r²SCAN. The HSE06 value comes from the same code and supercells as its levels, with no dispersion forces. The rev-vdW-DF2 value comes from single points in VASP on r²SCAN's structures and spins, at each charge within 0.5 eV of the lowest in r²SCAN. HSE06's and rev-vdW-DF2's formation energies haven't been checked against measurements.", "r²SCAN+rVV10": {"program": "VASP, shifted towards our DFT code", "charge": 1, "energy_eV": -0.59}, "HSE06": {"program": "our DFT code", "charge": 1, "energy_eV": -0.41, "by_charge_with_fermi_level_at_valence_band_top_eV": {"+1": -1.88}}, "rev-vdW-DF2": {"program": "VASP, shifted towards our DFT code", "charge": 1, "energy_eV": -0.68}, "agreement": {"on_the_sign": "they agree", "spread_eV": 0.27, "spread_as_percent_of_the_mean_size": 48}}, "explaining_quantities": {"about": "These are for the first supercell, and the charges that came out stable, except those whose energy is only an estimate. Each functional relaxes from the last one's structure, and stops once it's predicted to gain under 8 meV more (16 in r²SCAN, after its first step), so distances may be a few hundredths of an Å off its own minimum, or still the last one's. One k-point can split bonds that should be equal, by as much as 6% for a soft centre in a narrow gap, and so a splitting of that size doesn't show a real distortion. A guest's move off its site may be false too. Orbitals are Kohn–Sham ones at the supercell's one k-point, which misses the band edges, and count from that functional's own valence-band top with no correction for the cell's charge, so they aren't transition levels. The nearest atoms needn't all be bonded.", "host_band_edges_on_r²SCAN+rVV10's_structure_with_the_mean_potentials_aligned": {"r²SCAN+rVV10": {"valence_band_top_eV": 0.0, "conduction_band_bottom_eV": 2.42}, "HSE06": {"valence_band_top_eV": -0.35, "conduction_band_bottom_eV": 2.6}}, "host_static_permittivity_in_r²SCAN_principal_values": [7.8, 8.1, 8.1], "r²SCAN+rVV10": {"moments_and_shares": "within VASP's atomic spheres", "nearest_atoms_of_the_replaced_atom_Å": {"Zn": [2.46, 2.47], "Mg": [2.55, 2.55]}, "by_charge": {"+1": {"no_atom_moved_in_this_functional": true, "nearest_atoms_Å": {"Mg": [2.47, 2.47], "Zn": [2.87, 2.93]}, "guest_off_its_site_Å": 0.09, "largest_move_of_a_host_atom_Å": 0.41, "the_cell's_moment_μB": 0, "highest_filled_orbital": {"eV": -0.28, "percent_on_the_guest": 0}, "lowest_empty_orbital": {"eV": 3.23, "percent_on_the_guest": 2}}}}, "HSE06": {"moments_and_shares": "Hirshfeld's and Voronoi's, in our DFT code", "nearest_atoms_of_the_replaced_atom_Å": {"Zn": [2.47, 2.47], "Mg": [2.54, 2.54]}, "by_charge": {"+1": {"no_atom_moved_in_this_functional": true, "nearest_atoms_Å": {"Mg": [2.46, 2.47], "Zn": [2.88, 2.94]}, "guest_off_its_site_Å": 0.09, "largest_move_of_a_host_atom_Å": 0.41, "the_cell's_moment_μB": 0, "highest_filled_orbital": {"eV": -0.3, "percent_on_the_guest": 0}, "lowest_empty_orbital": {"eV": 3.83, "percent_on_the_guest": 3}}}}, "DD-RSH-CAM": {"moments_and_shares": "Hirshfeld's and Voronoi's, in our DFT code", "nearest_atoms_of_the_replaced_atom_Å": {"Zn": [2.48, 2.48], "Mg": [2.54, 2.54]}, "by_charge": {"+1": {"no_atom_moved_in_this_functional": true, "nearest_atoms_Å": {"Mg": [2.46, 2.46], "Zn": [2.88, 2.94]}, "guest_off_its_site_Å": 0.09, "largest_move_of_a_host_atom_Å": 0.41, "the_cell's_moment_μB": 0, "highest_filled_orbital": {"eV": -0.31, "percent_on_the_guest": 0}, "lowest_empty_orbital": {"eV": 4.63, "percent_on_the_guest": 3}}, "-1": {"nearest_atoms_Å": {"Mg": [2.38, 2.61], "Zn": [2.42, 3.15]}, "guest_off_its_site_Å": 0.81, "largest_move_of_a_host_atom_Å": 1.27, "the_cell's_moment_μB": 0, "highest_filled_orbital": {"eV": 2.08, "percent_on_the_guest": 5}, "lowest_empty_orbital": {"eV": 4.8, "percent_on_the_guest": 1}}}}}, "structure": {"host": {"relaxed_in": "r²SCAN+rVV10", "relaxed_by": "our DFT code", "cell": {"a": 4.081, "c": 5.816}, "sites": [["Mg", "1a", 0, 0, 0], ["Zn", "1c", 0.5, 0.5, 0.5], ["Se", "2g", 0, 0.5, 0.2628]], "starting_structure": "an ordered model of a disordered alloy, made by putting other elements into a structure from the Materials Project or the Crystallography Open Database and relaxing it with the learned potential PET-OMat"}, "defect_in_r²SCAN+rVV10": {"supercell_vectors_Å": [[-4.081, -8.161, -5.816], [4.081, -8.161, 5.816], [-8.161, 4.081, 5.816]], "the_16_nearest_atoms_from_the_guest_by_charge_Å": {"+1": [["Mg", 0.0, 2.01, -1.42], ["Mg", 0.02, -2.01, -1.44], ["Zn", -2.35, 0.0, 1.65], ["Zn", 2.4, 0.01, 1.69], ["Se", 0.03, -4.03, 0.1], ["Se", 0.01, 4.04, 0.11], ["Se", -2.01, 2.05, 2.85], ["Se", -2.02, -2.06, 2.85], ["Se", 2.04, -2.05, 2.87], ["Se", 2.04, 2.07, 2.87], ["Se", 2.03, 2.02, -2.93], ["Se", -2.02, -2.02, -2.94], ["Se", -2.03, 2.04, -2.94], ["Se", 2.06, -2.02, -2.94], ["Se", -4.13, 0.01, 0.05], ["Se", 4.15, 0.01, 0.05]]}}}, "notes": {"on all the methods": ["Charges from +1 to −3 were calculated, in a supercell of 48 atoms whose images lie 10.8 Å apart. There, at one mean-value k-point, away from Γ, VASP relaxed 62 defect structures with PBEsol, and then, with r²SCAN+rVV10, the best at each charge that the defect held. A relaxation stops, often at its first step in the second functional, once it is predicted to gain under 4 meV more in the first or 8 meV in the second (16 after its first step), and that gain is counted. One that runs out of steps may have up to 50 meV left. The size correction (after Kumagai and Oba) uses a static permittivity of 7.8 to 8.1 by axis. Of the structures in PBEsol, 28 began from random distortions, at charges of +1, 0 and −1. Where PBEsol left other forms near the best there, the lowest few were relaxed in r²SCAN+rVV10 too. Last, five in PBEsol began from the best structure of a nearby charge. That stage, with its finds carried to nearby charges, lowered the first supercell's own state by 0.11 eV at 0 and 0.12 eV at −1. Since the first supercell's size can decide between close structures, one more of them, at a charge of +1, was relaxed in r²SCAN+rVV10 in a larger one too. No clearly lower state came of that.", "Only the nearest neighbours are listed, so longer bonds may be left out.", "Every value leaves out spin–orbit coupling, which in r²SCAN+rVV10 narrows the host's gap by 0.12 eV (5%).", "The host was relaxed with its symmetry kept. On a coarser k-mesh that both codes took, VASP's gap with the supercell's PAW files differs from our DFT code's in HSE06 by −0.015 eV (−0.5%), and in DD-RSH-CAM by −0.023 eV (−0.6%).", "DD-RSH-CAM's share of exact exchange comes from the electronic permittivity in r²SCAN, and wasn't made self-consistent. Fitted to the screening in the random-phase approximation on r²SCAN's bands, its inverse range is 1.19 Å⁻¹.", "The search can still miss a lower structure. In 91 settled defects of a random sample, twelve further random starting structures at each charge that they held lowered the least energy at some Fermi level by over 0.1 eV in 11, in r²SCAN's first supercell. The median of those falls was 0.4 eV (17% of the gap), and the largest 1.9 eV. Counting unstable charges too, 27 of 424 states fell by over 0.1 eV. This record's values include no such further random structures.", "At a charge of 0 and −1, the stage with random starts replaced the search's earlier state, for a gain of under 0.5 eV. That earlier state didn't go on to any larger supercell or hybrid, where it could be the lower. ", "To scale any error here, 0.1 eV is 3.4% of this crystal's gap in HSE06. The tests and other runs of ours that the methods' notes cite mostly used earlier builds of the programs."], "on r²SCAN+rVV10": ["Aligned by the mean electrostatic potential, HSE06's valence-band top lies 0.35 eV below r²SCAN+rVV10's, and its conduction-band bottom 0.18 eV above r²SCAN+rVV10's, whose gap is 2.42 eV with the supercell's settings. Unless it is said below, a deep level stays put while those edges move, so its depth changes by that edge's shift.", "With r²SCAN+rVV10, VASP also relaxed the states that are stable or nearly so in a larger supercell, of 96 atoms whose images lie 14.2 Å apart, and corrected them likewise. That changed their energies by +0.02 eV at +1, −0.01 eV at 0 and +0.09 eV at −1. The results include those changes, while the structures are the first cell's. Any other charge takes the change of the nearest one that was repeated. Counting from the valence-band top, the first cell alone gave (+1/0) shallow, about 0.038 eV from the conduction-band bottom by a hydrogen-like model.", "The level (+1/0) is shallow: no deeper state of its electron was found by a search that began in PBEsol, and a hydrogen-like model with a calculated band mass of 0.18 free-electron masses binds it by roughly 0.038 eV. No negative state was found to be stable in the gap (though the crossing (+1/−1) lies only 0.09 eV inside the conduction band).", "At a charge of +1, it has 2 Mg at 2.47 Å and 2 Zn at 2.87 to 2.93 Å, where Se had 2 Zn at 2.46 Å and 2 Mg at 2.55 Å.", "At a charge of −1 it or the atoms near it can rearrange, but the best such structure that was found misses being stable by 0.21 eV where it comes nearest: it has 2 Mg at 2.41 to 2.60 Å and 1 Zn at 2.41 Å, where Se had 2 Zn at 2.46 Å and 2 Mg at 2.55 Å (of which 1 Zn is now 3.16 Å away), and lies 0.8 Å off the site, and one Zn atom has moved 1.3 Å off its site.", "These energies put the crystal 29 meV per atom above its competing phases of other formulas, which is within the functional's error, so it is taken as level with them, which narrows the chemical potentials' range or fixes them.", "With the Fermi level at the valence-band top, the formation energy is 9.19 eV at a charge of −2 and 12.70 eV at −3. By these runs those charges are never stable, and in a larger cell the defect may not keep them.", "Cl₂ is taken as no richer than at 1000 K and 1 bar, and all else is at 0 K. With the Fermi level less than 1.02 eV above the valence-band top its energy is below zero, so it would form until it had pushed the Fermi level back.", "HSE06 often makes so wide a gap too narrow, by a few tenths of an eV or, in the widest, by over 2 eV, so levels may lie further from one edge or both than is given, and one just inside the true gap may be missed. The edges' error also passes into the formation energies of charged states, and of those with a shallow or localised carrier.", "The chemical potentials rest on energies at 0 K in r²SCAN+rVV10, by our DFT code, of the elements, the host and any competing phases, each relaxed within its symmetry and searched for lower magnetic states in small cells. Those phases were picked from lists of known and predicted crystals by earlier calculations and learned potentials' estimates, so one may have been missed. Unmeasured cells that seem to be only the host with a little of the guest weren't counted."], "on HSE06": ["Our DFT code then relaxed the perfect cell and five of the defect's structures in HSE06, on the same lattice but without dispersion forces. The perfect cell's atoms moved by up to 0.01 Å, which gained 0.00 eV, and the defect's structures were given the same moves beforehand. The valence-band top and the gap of 2.94 eV are HSE06's by our DFT code for the crystal's own cell, whose atoms were relaxed likewise, but on a k-mesh and with its symmetry kept. That hardly changed the gap.", "At each structure's end our DFT code searched for a lower electronic state, with the net spin free. The atoms were held in that search, so it can miss a state that is lower only once they have moved. For the states that count it found none more than 0.03 eV lower.", "With r²SCAN+rVV10, VASP also relaxed the states that are stable or nearly so in a larger supercell, of 96 atoms whose images lie 14.2 Å apart, and corrected them likewise. That changed their energies by +0.02 eV at +1, −0.01 eV at 0 and +0.09 eV at −1. HSE06 wasn't run in that cell, and its energies at those charges are given the same changes. Any other charge takes the change of the nearest one that was repeated.", "As the Fermi level rises through the gap, the defect's charge goes from +1 to 0. (+1/0) is shallow: no deeper state of its electron was found, and a hydrogen-like model with a calculated band mass of 0.18 free-electron masses binds it by roughly 0.038 eV. No negative state was found to be stable in the gap (though the crossing (+1/−1) lies only 0.18 eV inside the conduction band).", "Counting from the valence-band top, the study from r²SCAN+rVV10's energies, in the same gap, has (+1/0) shallow, about 0.038 eV from the conduction-band bottom by a hydrogen-like model.", "At a charge of +1, it has 2 Mg at 2.46 Å and 2 Zn at 2.88 to 2.94 Å, where Se had 2 Zn at 2.47 Å and 2 Mg at 2.55 Å.", "At a charge of −1 it can rearrange, but the best such structure that was found misses being stable by 0.41 eV where it comes nearest: it has 2 Mg at 2.40 to 2.61 Å and 1 Zn at 2.42 Å, where Se had 2 Zn at 2.47 Å and 2 Mg at 2.55 Å (of which 1 Zn is now 3.16 Å away), and lies 0.8 Å off the site, and one Zn atom has moved 1.3 Å off its site.", "The defect's own relaxation in HSE06 gained 0.00 eV at +1, 0.01 eV at 0, 0.01 eV at −1, 0.10 eV at −2 and 0.01 eV at −3.", "A shallow level's depth isn't the hybrid's own, since the model takes the mass and permittivity that the study in r²SCAN used. HSE06 often makes so wide a gap too narrow, by a few tenths of an eV or, in the widest, by over 2 eV, so levels may lie further from one edge or both than is given, and one just inside the true gap may be missed."], "on DD-RSH-CAM": ["Our DFT code then relaxed the perfect cell and five of the defect's structures in DD-RSH-CAM, on the same lattice but without dispersion forces. The perfect cell's atoms moved by up to 0.02 Å, which gained 0.04 eV, and the defect's structures were given the same moves beforehand. The valence-band top and the gap of 3.75 eV are DD-RSH-CAM's by our DFT code for the crystal's own cell, whose atoms were relaxed likewise, but on a k-mesh and with its symmetry kept. That widened the gap by 0.01 eV. DD-RSH-CAM's share of exact exchange falls from 100% at short range to 19% at long range, which is the inverse of the crystal's electronic permittivity, and is half way between at 0.4 Å.", "At each structure's end our DFT code searched for a lower electronic state, with the net spin free. The atoms were held in that search, so it can miss a state that is lower only once they have moved. For the states that count it found none more than 0.03 eV lower.", "With r²SCAN+rVV10, VASP also relaxed the states that are stable or nearly so in a larger supercell, of 96 atoms whose images lie 14.2 Å apart, and corrected them likewise. That changed their energies by +0.02 eV at +1, −0.01 eV at 0 and +0.09 eV at −1. DD-RSH-CAM wasn't run in that cell, and its energies at those charges are given the same changes. Any other charge takes the change of the nearest one that was repeated.", "As the Fermi level rises through the gap, the defect's charge goes from +1 to −1. (+1/−1) lies 3.66 eV above the valence-band top and 0.09 eV below the conduction-band bottom. It takes more than one electron at once, but there the charge 0 lies 0.06 eV higher by a hydrogen-like estimate, so near that a negative U isn't shown.", "Counting from the valence-band top, the study from r²SCAN+rVV10's energies, in HSE06's gap of 2.9 eV, has (+1/0) shallow, about 0.038 eV from the conduction-band bottom by a hydrogen-like model.", "At a charge of +1, it has 2 Mg at 2.46 Å and 2 Zn at 2.88 to 2.94 Å, where Se had 2 Zn at 2.47 Å and 2 Mg at 2.54 Å. At a charge of −1, it has 2 Mg at 2.38 to 2.61 Å and 1 Zn at 2.42 Å, where Se had 2 Zn at 2.47 Å and 2 Mg at 2.54 Å (of which 1 Zn is now 3.15 Å away), and lies 0.8 Å off the site, and one Zn atom has moved 1.3 Å off its site.", "The defect's own relaxation in DD-RSH-CAM gained 0.00 eV at +1, 0.01 eV at 0, 0.02 eV at −1, 0.11 eV at −2 and 0.02 eV at −3.", "A charge of 0 came out stable in r²SCAN, and here its energy is only an estimate, so the level that skips it may be false.", "The level (+1/−1) lies so near the conduction-band bottom that the charge −1 may not be stable."]}, "run_times": ["HSE06 single point, with a search for lower states, in our DFT code (48 atoms): 342 s on 8 vCPUs (Intel Xeon).", "HSE06 relaxation, with a search for lower states, in our DFT code, 6 runs (48 atoms): 195 to 924 s each on 8 vCPUs (AMD EPYC, Intel Xeon).", "HSE06 band edges of the host in our DFT code, 2 runs (4 atoms): 8 s each on 16 vCPUs (AMD EPYC).", "HSE06 relaxation of the host's own cell in our DFT code (4 atoms): 27 s on 8 vCPUs (Intel Xeon).", "DD-RSH-CAM single point, with a search for lower states, in our DFT code (48 atoms): 357 s on 8 vCPUs (AMD EPYC).", "DD-RSH-CAM relaxation, with a search for lower states, in our DFT code, 6 runs (48 atoms): 247 to 810 s each on 8 vCPUs (AMD EPYC, Intel Xeon).", "DD-RSH-CAM band edges of the host in our DFT code, 2 runs (4 atoms): 10 to 22 s each on 16 vCPUs (AMD EPYC, Intel Xeon).", "DD-RSH-CAM relaxation of the host's own cell in our DFT code (4 atoms): 16 s on 8 vCPUs (Intel Xeon).", "HSE06 single point of a reference in our DFT code, 2 runs (2 to 3 atoms): 5 to 19 s each on 8 vCPUs (AMD EPYC).", "r²SCAN+rVV10 single point, with a search for lower states, in our DFT code, 2 runs (48 atoms): 41 to 58 s each on 8 vCPUs (AMD EPYC, Intel Xeon).", "r²SCAN+rVV10 single point of a reference in our DFT code, 2 runs (2 to 3 atoms): 3 to 4 s each on 8 vCPUs (AMD EPYC)."]}